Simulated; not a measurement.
{"formula": "Ni2HfSn", "space_group": "P6_3/mmc", "property": "Mössbauer parameters", "of": {"nucleus": "119Sn"}, "method": {"name": "r²SCAN", "program": "our DFT code", "known_error": "In our tests its isomer shifts missed 27 measured ones by 0.12 mm/s on average, and its splittings were typically a quarter off, and too large for tin(II)."}, "notes": ["The parameters are for atoms at rest. Velocities are for the γ ray of 23.87 keV. The splitting has the sign of eQVzz, for the excited level's tabulated quadrupole moment Q of −132 mb (Stone, IAEA, INDC(NDS)-0833, 2021).", "The isomer shift is against CaSnO₃ or SnO₂, from the density at the nucleus by a straight line that is fitted to the measured shifts of 27 sites. How well it ranks similar crystals hasn't been tested.", "Spin–orbit coupling is left out, which can move the gradients at and beside Hf and Sn. In our tests it moved some heavy elements' by next to nothing, and Bi's in Bi₂Se₃ by over half."], "structure": {"cell": {"a": 4.228, "c": 8.051}, "sites": [["Ni", "4f", "1/3", "2/3", 0.5915], ["Hf", "2c", "1/3", "2/3", 0.25], ["Sn", "2a", 0, 0, 0]], "relaxed_in": "r²SCAN", "starting_structure": "a calculated one from the Open Quantum Materials Database"}, "values": {"sites": {"Sn": {"isomer_shift_mm_per_s": 1.4, "quadrupole_splitting_mm_per_s": -1.54, "Vzz_1e21_V_per_m2": 18.6, "asymmetry": 0, "Vzz_axis": "along c"}}}, "ground_state": {"method": "r²SCAN", "program": "our DFT code", "energy_above_hull_meV_per_atom": 46, "magnetic_order": "none"}, "notes_on_the_results": {"notes": ["By Löwdin's projections, Sn's valence shell holds 1.33 s and 3.23 p electrons, of which the p orbital along the axis of Vzz holds 0.98 electrons, and the two across it 1.12 each on average. These counts move charge from anions to cations, so they compare only between sites with like neighbours, and to about 0.03 electron. In our tests an imbalance of under 0.2 electron followed the gradient poorly. In a few test crystals an s electron was worth about +3.6 mm/s of shift, and a p electron −0.4.", "The remaining notes are on the crystal's structure and ground state.", "An estimate puts this formula's other structure higher. It rests on a stored DFT result in VASP's r²SCAN, shifted by a fit to the scale of our DFT code's r²SCAN. Only the shift depends on a structure that a learned potential relaxed."]}, "run_times": {"this_property": ["Our DFT code, r²SCAN single point with electric field gradients (8 atoms, 3,610 k-points): 26 s on 16 vCPUs (Intel Xeon).", "Our DFT code, r²SCAN single point with electric field gradients (8 atoms, 1,800 k-points): 38 s on 4 vCPUs (Intel Xeon).", "Our DFT code, r²SCAN single point (8 atoms, 864 k-points): 54 s on 4 vCPUs (Intel Xeon).", "Together these used 13 vCPU-minutes."]}}